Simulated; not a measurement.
{"formula": "GaV4Se8", "space_group": "F-43m", "property": "magnetic moments under pressure", "method": {"name": "r²SCAN, from cells of slightly less and more volume with the shape and atoms relaxed, at 0 K", "program": "dft", "known_error": "In our tests of r²SCAN on three strongly magnetic metals, the net moment's fall with pressure was within 12% of the measured one in two of them, but three times too small in YFe₂, and in 29 crystals whose d ln m/d ln V was 1 or more, another meta-GGA found no magnetic order in half, and typically differed by a factor of two in the rest."}, "notes": ["The remaining notes are on the crystal's structure and ground state.", "r²SCAN can give a metal moments that are too large, or that the real one lacks, and can choose the wrong order."], "caution": "The crystal's structure or ground state is in some doubt; see the notes after the results.", "structure": {"cell": {"a": 10.202}, "sites": [["Ga", "4a", 0, 0, 0], ["V", "16e", 0.396, 0.396, 0.396], ["Se", "16e", 0.1365, 0.1365, 0.1365], ["Se", "16e", 0.6307, 0.6307, 0.6307]], "relaxed_in": "r²SCAN", "starting_structure": "a measured one from the Crystallography Open Database"}, "values": {"log_moment_slope_with_log_volume": 0.46, "hydrostatic_bulk_modulus_GPa": 69.2}, "ground_state": {"method": "r²SCAN", "program": "dft", "energy_above_hull_meV_per_atom": 1, "magnetic_order": "ferromagnetic"}, "notes_on_the_results": {"notes": ["With 2% less and more volume (steps of 0.02 in ln V), and the shape and atoms relaxed, in the same magnetic order, the pressure changes by +1.45 and −1.31 GPa, which is a bulk modulus of 69.2 GPa.", "The integral of the spin density's size, which is 0.57 μB per atom, changes by −0.93% when squeezed and by +0.92% when stretched, so d ln m/d ln V is 0.46. The net moment doesn't change.", "The remaining notes are on the crystal's structure and ground state.", "The V ions lie on a symmetry axis and, by a rough count from the net moment, may have their d level partly filled, and no run started from a Jahn–Teller distortion that alternates from ion to ion. So r²SCAN could have missed a gap that needs such a distortion, or an order of the orbitals or charges.", "The ground state's bands, in r²SCAN, touch or overlap only slightly, and that functional can close a real gap."]}, "run_times": {"this_property": ["r²SCAN relaxation in a fixed cell, 3 runs (13 atoms, 7×7×7 k-mesh, spin-polarised): from 53 s (2 steps) to 82 s (4 steps) on 16 vCPUs (AMD EPYC), summing to 3.6 min."]}}